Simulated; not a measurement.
{"formula": "Y6Co2Rh", "space_group": "C2/m", "property": "relaxed structure and formation energy", "method": {"name": "r²SCAN", "program": "dft", "known_error": "On magnetic metals in our tests, it missed measured formation enthalpies by 0.08 eV per atom and volumes by 2% on average. Its competing phases and elements may have used any of our builds. Put on one zero, their energies agreed within 0.13 meV per atom in nine of ten, but about one magnetic run in fifty ended in another state."}, "notes": ["A learned potential took the relaxation's first steps, and DFT finished it. No distortion of lower symmetry was looked for, except any that an order of spins or orbitals brings, so the crystal may be unstable against one.", "The hull is built from a list of measured and predicted phases of these elements, in the same method. Most of those were relaxed by a learned potential and then loosely by DFT, which in a few left the potential's cell as it was.", "In our tests the cohesive energies of 22 transition metals missed by 0.4 eV per atom on average, and a compound carries its elements' errors in proportion.", "The states at the Fermi level are averaged over about 0.1 eV.", "A label such as Y1 counts that element's sites, in the structure's order.", "The formation energy is relative to hcp Y (ferromagnetic in r²SCAN, unlike the real metal; the moments lower that metal by about 40 meV per Y atom), ferromagnetic fcc Co (lower in r²SCAN than its usual form) and fcc Rh.", "Our list of phases has no other structure of this formula, so none was compared.", "r²SCAN puts the magnetic metals Cr, Fe and Co too low in energy beside many of their compounds, so one that has been made can seem unstable, most of all where that element is among its competing phases. In our tests, the formation energies of CoSb, Co₂P, Zr₂Co, HfCo₂, FeGe, FeSi and Cr₃Si lay about 0.1 to 0.2 eV per atom above measured ones, but those of Pt's alloys with Cr or Fe (CrPt₃, FePt, FePt₃ and Fe₃Pt) lay about as far below.", "r²SCAN can give a metal moments that are too large, or that the real one lacks, and can choose the wrong order."], "values": {"formation_energy_eV_per_atom": -0.224, "energy_above_hull_meV_per_atom": 58, "cohesive_energy_eV_per_atom": 4.63, "band_gap_eV": 0.0, "states_at_fermi_level_per_eV_per_atom": 0.71, "unenhanced_sommerfeld_coefficient_mJ_per_K2_per_mol_of_atoms": 1.67, "density_g_per_cm3": 5.81, "volume_Å3_per_atom": 23.95, "magnetic_order": "ferrimagnetic", "kind_of_order_is_decided_in_this_method": true, "net_moment_μB_per_formula_unit": 0.27, "dimensions_of_bonding": 3, "is_polar": false, "nearest_neighbours_Å": {"Co–Co": 2.12, "Y–Co": 2.72, "Y–Rh": 2.82}, "neighbours": {"Y1": "2 Rh at 2.88 and 3.02 Å, 2 Co at 2.88 and 3.48 Å and 9 Y at 3.48 to 3.56 Å", "Y2": "2 Rh at 2.82 and 3.09 Å, 2 Co at 2.88 and 3.04 Å and 9 Y at 3.48 to 3.62 Å", "Y3": "3 Co (1 at 2.72, 1 at 2.84 and 1 at 2.86 Å), 10 Y at 3.25 to 3.62 Å and 1 Rh at 3.44 Å", "Y4": "3 Co (1 at 2.87, 1 at 2.90 and 1 at 3.15 Å), 1 Rh at 2.95 Å and 9 Y at 3.31 to 3.62 Å", "Co1": "8 Y at 2.84 to 2.88 Å, 1 Rh at 3.17 Å and 1 Co at 3.20 Å", "Co2": "1 Co at 2.12 Å and 8 Y at 2.72 to 3.48 Å", "Rh1": "8 Y (2 at 2.82, 2 at 2.88 and 4 at 3.44 Å)", "Rh2": "8 Y (4 at 2.95, 2 at 3.02 and 2 at 3.09 Å) and 2 Co at 3.17 Å"}, "lowest_mixture_of_other_formulas": [{"formula": "YCo", "space_group": "R-3m", "share_of_atoms": 0.444, "formation_energy_eV_per_atom": -0.116, "structure_is_from": "the Materials Project"}, {"formula": "Y3Rh", "space_group": "Pnma", "share_of_atoms": 0.444, "formation_energy_eV_per_atom": -0.52, "structure_is_from": "the Materials Project"}, {"formula": "Y", "share_of_atoms": 0.111}], "energy_above_that_mixture_meV_per_atom": 58}, "structure": {"cell": {"a": 13.448, "b": 9.493, "c": 9.518, "beta": 134.81}, "sites": [["Y", "4i", 0.1829, 0, 0.4227], ["Y", "4i", 0.1832, 0, 0.9497], ["Y", "8j", 0.0037, 0.319, 0.1742], ["Y", "8j", 0.1735, 0.2573, 0.6741], ["Co", "4i", 0.3324, 0, 0.8349], ["Co", "4i", 0.4765, 0, 0.3677], ["Rh", "2a", 0, 0, 0], ["Rh", "2c", 0, 0, 0.5]], "relaxed_in": "r²SCAN", "before_relaxation": {"source": "a calculated one from the Alexandria database", "space_group": "Immm", "cell": {"a": 9.362, "b": 9.482, "c": 9.595}, "sites": [["Y", "8l", 0, 0.1845, 0.1734], ["Y", "8m", 0.3141, 0, 0.2543], ["Y", "8n", 0.323, 0.2655, 0], ["Co", "4e", 0.165, 0, 0], ["Co", "4i", 0, 0, 0.3868], ["Rh", "2b", 0, 0.5, 0.5], ["Rh", "2d", 0.5, 0, 0.5]]}}, "notes_on_the_results": {"notes": ["The crystal's relaxation began in space group Immm with 18 atoms in the primitive cell, and didn't keep that symmetry."]}, "run_times": {"relaxation_and_ground_state": ["The learned potential PET-OMat, first guess at the structure, which DFT may not use (18 atoms): 7 s on 4 vCPUs (AMD EPYC).", "r²SCAN single point, 2 runs (18 atoms): 49 s (108 k-points, light settings) and 83 s (3×3×3 k-mesh, spin-polarised) on 4 vCPUs (Intel Xeon).", "r²SCAN single point, 24 runs (spin-polarised): from 21 s (18 atoms, 128 k-points, light settings) to 3.3 min (36 atoms, 64 k-points, light settings) on 16 vCPUs, summing to 30 min.", "r²SCAN relaxation, 6 runs (spin-polarised): from 50 s (18 atoms, 96 k-points, 5 steps) to 6.0 min (36 atoms, 50 k-points, 8 steps) on 16 vCPUs, summing to 15 min.", "r²SCAN single point, 4 runs (spin-polarised, light settings): from 89 s (18 atoms, 108 k-points) to 5.3 min (36 atoms, 64 k-points) on 16 vCPUs, summing to 12 min.", "r²SCAN single point with band energies (18 atoms, 6×6×6 k-mesh, bands at 171 k-points, spin-polarised): 53 s on 16 vCPUs (AMD EPYC).", "Together these used 16 vCPU-hours."]}}